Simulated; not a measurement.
{"formula": "Ca2YVO6", "space_group": "P2_1/c", "property": "spin–orbit splittings at the band edges", "method": {"name": "r²SCAN with spin–orbit coupling", "program": "dft", "known_error": "In our tests on 11 semiconductors with no atom heavier than tellurium, r²SCAN's split-off energies were typically 5% under the measured ones (in Carrier and Wei, arXiv:cond-mat/0403409), while its gaps are usually too narrow, and its spin splittings have had only one test against measurement (Sakano et al., arXiv:1205.3005)."}, "notes": ["The bands, and so the gap, were made self-consistent with spin–orbit coupling, with no atom moved.", "The crystal has an inversion, which with time reversal keeps every level twofold, so no band's spins are split.", "Coordinates of k are in the reciprocal axes of the conventional cell.", "The remaining notes are on the crystal's structure and ground state.", "In our tests on thirteen oxides of pentavalent V, the gap in r²SCAN was from 13% narrower than the measured one to 30% wider, and more often wider."], "values": {"r²SCAN_gap_without_the_coupling_eV": 2.09, "r²SCAN_gap_with_the_coupling_eV": 2.09, "valence_top_at": "zone-boundary point k = (0.5, 0, 0)", "conduction_bottom_at": "Γ", "valence_spin_splitting_meV": 0, "valence_spin_splitting_coefficient_α_eV_Å": 0, "conduction_spin_splitting_meV": 0, "conduction_spin_splitting_coefficient_α_eV_Å": 0}, "structure": {"cell": {"a": 5.474, "b": 5.692, "c": 9.544, "beta": 124.45}, "sites": [["Ca", "4e", 0.264, 0.0557, 0.7481], ["Y", "2a", 0, 0, 0], ["V", "2d", 0.5, 0, 0.5], ["O", "4e", 0.1702, 0.0392, 0.2732], ["O", "4e", 0.2727, 0.6815, 0.05], ["O", "4e", 0.3837, 0.2238, 0.0601]], "relaxed_in": "r²SCAN", "starting_structure": "a guess, made by putting other elements into a known structure and scaling its cell"}, "ground_state": {"method": "r²SCAN", "program": "dft", "energy_above_hull_meV_per_atom": 111, "magnetic_order": "none"}, "notes_on_the_results": {"notes": ["Without the coupling, neither edge is a threefold level that lies clear of the other bands, so no split-off energy is given."]}, "run_times": {"this_property": ["r²SCAN+SOC single point with band energies (20 atoms, 36 k-points, with a search for the band edges over many further k-points): 17 s on 16 vCPUs (AMD EPYC)."]}}